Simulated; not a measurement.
{"formula": "C30H24CoN4O8", "space_group": "P-1", "property": "refractive index and optical absorption", "method": {"name": "r²SCAN+rVV10 by independent particles, moved to HSE06's gap, without excitons, local fields, phonons or spin–orbit coupling", "program": "dft", "known_error": "We have no test on magnets, and in our tests on 54 other crystals with direct gaps over 1.2 eV, it missed the refractive index measured below the gap by 3% on average."}, "notes": ["The onsets share the error of HSE06's gap. In our tests on 44 magnetic insulators of 3d metals, HSE06 missed the measured gap, mostly an edge of absorption, by 0.7 eV on average, and was usually too wide.", "Coordinates of k are in the reciprocal axes of the conventional cell.", "The remaining notes are on the crystal's structure and ground state.", "Without a U, the gap in r²SCAN+rVV10 of a compound with moments on an open d shell can be several times too narrow.", "r²SCAN+rVV10 can choose the wrong magnetic order, or give one to a crystal that really has none."], "caution": "Some of these results are doubtful; see the notes after them.", "values": {"refractive_index_at_long_wavelengths": 1.79, "electronic_permittivity": 3.2, "refractive_index_at_589_nm": 1.84, "refractive_index_at_589_nm_by_polarisation": {"at 52° from a": 1.54, "at 50° from c": 1.87, "at 48° from b": 2.08}, "birefringence_at_long_wavelengths": 0.469, "birefringence_at_589_nm": 0.542, "abbe_number": 18, "onset_of_direct_absorption_at_1_per_μm_eV": 3.31, "onset_above_band_gap_eV": 0.02, "onset_of_direct_absorption_at_10_per_μm_eV": 3.33, "direct_absorption_at_589_nm_per_μm": 0, "efficiency_of_an_ideal_solar_cell_0.5_μm_thick_by_direct_absorption_percent": 1.6}, "structure": {"cell": {"a": 8.252, "b": 9.606, "c": 9.555, "alpha": 107.48, "beta": 103.76, "gamma": 109.13}, "sites": [["N", "2i", 0.007, 0.821, 0.8104], ["N", "2i", 0.186, 0.9249, 0.4713], ["H", "2i", 0.0677, 0.7364, 0.1685], ["H", "2i", 0.0671, 0.9221, 0.4034], ["H", "2i", 0.1649, 0.1508, 0.3629], ["H", "2i", 0.1765, 0.1652, 0.8556], ["H", "2i", 0.1812, 0.3705, 0.5842], ["H", "2i", 0.1812, 0.7743, 0.9639], ["H", "2i", 0.1886, 0.5541, 0.7577], ["H", "2i", 0.1755, 0.5301, 0.0579], ["H", "2i", 0.2803, 0.2312, 0.0412], ["H", "2i", 0.4119, 0.4898, 0.2351], ["H", "2i", 0.4482, 0.0857, 0.8563], ["H", "2i", 0.4613, 0.3476, 0.4774], ["Co", "1a", 0, 0, 0], ["C", "2i", 0.0012, 0.5664, 0.5644], ["C", "2i", 0.0906, 0.2211, 0.3414], ["C", "2i", 0.0984, 0.3457, 0.4656], ["C", "2i", 0.1026, 0.7374, 0.8403], ["C", "2i", 0.1041, 0.6123, 0.723], ["C", "2i", 0.1713, 0.7177, 0.2447], ["C", "2i", 0.2331, 0.6044, 0.1841], ["C", "2i", 0.25, 0.0219, 0.6282], ["C", "2i", 0.2463, 0.8123, 0.4078], ["C", "2i", 0.3671, 0.5812, 0.2836], ["C", "2i", 0.3823, 0.7918, 0.5101], ["C", "2i", 0.3942, 0.007, 0.7316], ["C", "2i", 0.4037, 0.1281, 0.2111], ["C", "2i", 0.4391, 0.6729, 0.4444], ["C", "2i", 0.4546, 0.8934, 0.6756], ["O", "2i", 0.1579, 0.1916, 0.9572], ["O", "2i", 0.1786, 0.1159, 0.674], ["O", "2i", 0.2399, 0.0197, 0.1555], ["O", "2i", 0.4595, 0.2504, 0.1826]], "relaxed_in": "r²SCAN+rVV10", "starting_structure": "a measured one from the Crystallography Open Database"}, "ground_state": {"method": "r²SCAN+rVV10", "program": "dft", "energy_above_hull_meV_per_atom": 169, "magnetic_order": "ferromagnetic", "kind_of_order_is_decided_in_this_method": false}, "notes_on_the_results": {"notes": ["Every transition is moved up by 1.75 eV, which makes the least direct gap 3.31 eV, as in HSE06. That is also its band gap, to within 0.02 eV.", "The transition across r²SCAN+rVV10's least direct gap, at the zone-boundary point k = (0, 0, 0.5), is forbidden or nearly so: its Kane energy 2|p|²/m is under 0.01 eV. The first transition at that point whose mean Kane energy is 1 eV or more lies 1.80 eV higher. But absorption is strong just above that gap, so the transition across the least direct gap doesn't describe the edge.", "Some polarisation reaches 1 per μm at 3.31 eV, but from 4.28 to 4.51 eV none does, and only at 4.79 eV do they all. The first polarisation lies at 51° from b and the last at 24° from a, 59° apart. In between, the strongest absorption falls back to 0.00 per μm, at 4.39 eV.", "Up to 10 eV, the mean ε₂, smoothed, has peaks of 4.7 at 5.4 eV, 4.8 at 6.5 eV and 1.9 at 8.9 eV.", "The shift exceeds the gap that it corrects, so the strength of the absorption near the edge is uncertain. Where that absorption is strong, the index is uncertain too, even at long wavelengths. In a magnet one shift for all transitions is crude, and those within an ion's own shell, which colour many such crystals, are missing. Local fields would lower the index and the absorption most for light polarised perpendicular to its chains.", "A weaker band lies below the main absorption, and the onset at 1 per μm may be either's.", "The remaining notes are on the crystal's structure and ground state.", "Its volume ends 5% smaller than in the measured structure from which it began. The calculation leaves out thermal and zero-point expansion.", "The magnetic order is undecided, since the lowest states are too close to rank with confidence. The spins lie 8.3 Å or more apart and hardly couple, so they would be paramagnetic at all but the lowest temperatures.", "The gap depends on the order: in r²SCAN+rVV10 and on the same k-points, another state, with opposed spins and no net moment, has a gap that is 0.06 eV wider."]}, "run_times": {"this_property": ["HSE06 single point with band energies (67 atoms, 18 k-points, bands at 6 k-points, spin-polarised): 2.1 min on 32 vCPUs (AMD EPYC).", "r²SCAN+rVV10 single point with independent-particle optics, 2 runs (67 atoms, 80 k-points, spin-polarised): 5.5 min (1 k-point for the optics, 91 empty bands) and 61 min (162 empty bands) on 16 vCPUs (AMD EPYC).", "Together these used 19 vCPU-hours."]}}